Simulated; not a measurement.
{"material": "amorphous SiO₂/largely crystalline HfO₂ with an oxide layer of 75% Zr and 25% Ce", "family": "dipole layers between amorphous silica and largely crystalline hafnia", "design": {"dopant": "Ce", "codopant": "Zr", "share": 75}, "added_cations_1e14_per_cm2": {"Ce": 1.81, "Zr": 5.44}, "method": "Learned potentials made this structure. NEP89 quenched the two films, and PET-MAD relaxed them, and then, with every mass set to 25 u, melted the middle of the stack at 5000 K, held it at 3200 K for 4.5 ps, cooled it to 1400 K in 9 ps and then to 100 K, and relaxed it. r²SCAN at 500 eV (PAW, Γ point, dipole correction) then relaxed it for up to 12 steps, towards 0.12 eV/Å. Atoms tagged 0 stayed where the potentials put them, and those tagged 2 moved as one body. The undoped stacks' and crystalline oxides' values were calculated beforehand in the DFT code, with the same PAW files. A threshold shift is the vacuum step of a blank, which is the same stack with a layer of HfO₂, less this stack's.", "check_against_measurements": "This method missed its check: for six elements, differences between mean shifts were 0.32 V off, where 0.25 was allowed and predicting no change gives 0.44. That supports a large change's direction, and not its size. The other quantities are unchecked. No measured shift was compared for Ce. No measured shift was compared for Zr.", "limits": "There is no silicon channel, gate metal or fixed charge, and the layer was put at the interface by hand. The potentials have no explicit long-range electrostatics. PET-MAD's energies favour large dipoles more than r²SCAN's do, so it probably exaggerates differences between layers. The slab's free faces can set its gap. The melt's height is fixed by an assumed volume for each oxide, which the added thickness mostly repeats.", "note": "This is one small glass. Its step scatters from glass to glass by 0.6 to 1.2 V, depending on the layer, so only the mean of many is a prediction. A state's shares are as the DFT code divides it among the atoms, and another division would give other shares.", "zero_of_the_shifts": "The blank only adds HfO₂ to HfO₂, which should shift nothing, yet its vacuum step lies 0.26 ± 0.05 V from that of the stack with no layer, for an unknown cause. So the zero of these shifts is unsure by about that much, and those from the blank were mostly more negative than the measured ones.", "threshold_shift_of_all_cells_V": {"mean": -0.289, "standard_error": 0.06, "cells": 124, "mean_from_the_stack_with_no_layer": -0.02}, "r2SCAN": {"vacuum_step_hafnia_less_silica_eV": -0.795, "slab_gap_eV": 1.424, "highest_filled_state_shares": {"O": 0.95, "Si": 0.0, "Hf": 0.03, "Zr": 0.02, "Ce": 0.0}, "lowest_empty_state_shares": {"O": 0.04, "Si": 0.0, "Hf": 0.0, "Zr": 0.0, "Ce": 0.96}, "threshold_shift_V": -1.208, "largest_force_left_eV_per_angstrom": 0.291, "dopants": {"Ce": {"effective_coordination_number": 3.7, "oxygen_bond_angstrom": 2.163, "share_of_its_oxygens_on_Si": 0.56, "share_of_its_oxygens_on_Hf": 0.22}, "Zr": {"effective_coordination_number": 6.05, "oxygen_bond_angstrom": 2.113, "share_of_its_oxygens_on_Si": 0.29, "share_of_its_oxygens_on_Hf": 0.57}}, "Si_O_Si_bridges": 40, "oxygens_on_one_Si": 16, "O_O_bonds": 0}, "structure_from_the_learned_potentials": {"cell_angstrom": [10.5, 10.5, 30.0], "elements": "O O Si O Si Si Si O O O O Si O O O O O O O Si O Si O Si O Si Si O O Si O Si O O O O O Si O O Si O Si Si O O Si O O O O Si Si O O O Si O Si O O O O O O O O Si O Si Si O Hf O O Hf O Hf O O Hf O Hf O O O O O Hf Hf O O Hf O O O O Hf O O Hf O O O O O O O Hf Hf O O O O Hf O Hf O Hf Hf O O Hf Hf Hf O O Hf O O Hf O Hf O O O O Hf O Hf O O O O Zr O O O Ce Zr O O O O Zr O O O O Ce O Zr O Zr O Zr O O", "tags": "011100011011011010010101011011011011110001000101111110110001100010011101221111111222212112211211212112111122122121222221122211212222211122112121111111111111111111111111", "positions_angstrom": [[1.367, 3.552, 9.369], [2.328, 5.456, 11.052], [8.067, 4.828, 10.564], [0.157, 3.438, 14.69], [2.68, 0.043, 7.574], [1.785, 3.06, 7.873], [7.221, 2.867, 6.258], [5.011, 8.65, 13.348], [8.875, 8.538, 11.302], [1.906, 1.447, 7.806], [6.189, 10.276, 11.745], [5.296, 10.27, 13.095], [5.672, 4.278, 8.961], [0.654, 9.613, 12.242], [6.509, 7.5, 11.478], [3.459, 10.0, 8.92], [6.443, 4.721, 14.952], [0.466, 3.497, 6.948], [2.461, 7.602, 8.9], [1.589, 8.294, 16.3], [6.526, 1.433, 5.856], [5.017, 7.538, 12.127], [8.234, 2.994, 7.61], [6.944, 0.474, 10.491], [9.153, 5.465, 6.88], [8.01, 7.372, 12.034], [0.004, 0.319, 13.284], [6.089, 9.77, 7.09], [6.062, 1.862, 10.317], [5.518, 3.402, 10.361], [8.081, 5.749, 9.198], [10.474, 8.683, 11.082], [2.364, 7.45, 12.984], [5.876, 3.805, 6.471], [1.295, 0.352, 14.235], [3.781, 0.263, 12.926], [8.536, 5.842, 11.762], [2.325, 3.849, 10.807], [10.291, 7.312, 8.193], [7.688, 7.738, 7.668], [4.943, 3.433, 7.781], [1.817, 3.276, 12.27], [8.811, 6.591, 8.001], [9.366, 3.856, 6.728], [3.839, 0.305, 6.426], [3.965, 8.184, 11.029], [5.399, 0.698, 6.823], [3.904, 3.368, 10.65], [0.788, 5.398, 13.231], [8.173, 7.346, 13.645], [4.722, 6.137, 12.837], [1.54, 6.374, 12.14], [8.967, 2.333, 11.766], [5.242, 8.067, 8.88], [9.09, 3.553, 10.648], [2.764, 4.133, 14.711], [3.756, 8.474, 9.452], [8.5, 3.417, 5.338], [6.584, 8.789, 8.258], [6.616, 4.309, 11.148], [0.468, 7.165, 11.233], [1.533, 9.385, 7.277], [3.312, 3.668, 7.571], [7.314, 9.8, 9.307], [8.361, 1.048, 10.976], [0.505, 9.265, 9.67], [5.182, 1.82, 8.013], [1.433, 3.949, 13.765], [10.3, 1.642, 12.376], [6.516, 0.498, 15.909], [1.046, 8.33, 8.456], [9.2, 10.205, 13.949], [8.46, 9.729, 23.128], [4.962, 0.664, 24.655], [6.708, 1.241, 19.094], [1.408, 0.522, 18.464], [3.358, 1.687, 18.527], [4.837, 5.55, 19.324], [8.434, 9.585, 21.056], [5.082, 9.595, 21.009], [10.247, 2.983, 20.469], [10.208, 5.597, 22.846], [1.456, 4.478, 23.132], [3.21, 0.341, 22.843], [3.208, 5.588, 22.837], [3.004, 6.578, 19.524], [10.21, 0.346, 22.835], [1.368, 1.725, 20.316], [1.43, 5.663, 18.62], [6.71, 7.064, 24.228], [1.458, 0.663, 24.656], [1.836, 6.968, 17.176], [2.503, 9.393, 13.607], [1.456, 3.105, 24.606], [5.46, 10.364, 17.011], [10.08, 4.26, 18.82], [4.955, 3.106, 24.61], [8.456, 5.601, 19.369], [3.208, 3.062, 22.65], [2.906, 8.577, 15.368], [6.628, 2.752, 20.494], [8.457, 5.917, 24.662], [7.577, 9.731, 16.057], [1.39, 4.239, 20.971], [2.933, 9.906, 19.335], [8.537, 1.82, 20.774], [10.209, 8.32, 22.649], [6.709, 8.318, 22.645], [6.628, 8.162, 20.456], [10.21, 7.067, 24.234], [4.959, 5.915, 24.651], [5.076, 6.908, 20.858], [10.21, 3.07, 22.648], [8.449, 4.331, 20.93], [3.21, 7.062, 24.224], [3.209, 8.314, 22.641], [10.211, 1.813, 24.23], [6.711, 0.345, 22.838], [6.71, 1.811, 24.233], [3.1, 2.828, 20.478], [1.35, 4.433, 17.018], [8.46, 0.663, 24.656], [1.459, 9.728, 23.127], [3.21, 1.811, 24.234], [10.094, 8.309, 20.549], [4.958, 4.228, 20.875], [8.459, 8.358, 24.601], [3.419, 8.306, 20.495], [4.958, 8.356, 24.599], [8.461, 3.105, 24.603], [4.959, 4.474, 23.131], [6.71, 5.593, 22.84], [8.46, 4.48, 23.133], [4.827, 2.488, 16.291], [8.227, 3.039, 13.034], [3.086, 4.155, 18.928], [1.462, 8.357, 24.6], [4.961, 9.728, 23.127], [4.82, 1.73, 20.631], [8.552, 0.357, 19.366], [1.461, 5.916, 24.657], [1.476, 8.722, 21.064], [6.704, 3.066, 22.652], [10.316, 6.734, 19.259], [4.831, 0.217, 19.017], [6.005, 0.447, 14.362], [4.663, 4.95, 17.152], [6.679, 6.572, 18.816], [8.486, 4.733, 14.265], [6.514, 8.289, 17.259], [10.345, 9.862, 19.32], [8.586, 4.152, 16.376], [8.182, 7.303, 16.546], [1.256, 9.61, 17.132], [6.415, 3.647, 16.696], [9.914, 1.721, 18.449], [6.75, 4.033, 18.845], [5.359, 7.354, 15.887], [7.569, 9.158, 18.827], [4.272, 6.016, 14.972], [1.476, 1.886, 16.857], [10.341, 3.152, 16.877], [0.356, 8.07, 15.246], [3.137, 3.168, 16.984], [8.344, 7.021, 20.754], [8.943, 8.498, 15.126], [7.321, 1.834, 16.284], [5.071, 8.552, 18.834]]}, "structure_after_r2SCAN": {"cell_angstrom": [10.5, 10.5, 30.0], "elements": "O O Si O Si Si Si O O O O Si O O O O O O O Si O Si O Si O Si Si O O Si O Si O O O O O Si O O Si O Si Si O O Si O O O O Si Si O O O Si O Si O O O O O O O O Si O Si Si O Hf O O Hf O Hf O O Hf O Hf O O O O O Hf Hf O O Hf O O O O Hf O O Hf O O O O O O O Hf Hf O O O O Hf O Hf O Hf Hf O O Hf Hf Hf O O Hf O O Hf O Hf O O O O Hf O Hf O O O O Zr O O O Ce Zr O O O O Zr O O O O Ce O Zr O Zr O Zr O O", "tags": "011100011011011010010101011011011011110001000101111110110001100010011101221111111222212112211211212112111122122121222221122211212222211122112121111111111111111111111111", "positions_angstrom": [[1.367, 3.552, 9.369], [2.365, 5.488, 11.02], [8.071, 4.877, 10.577], [0.077, 3.489, 14.535], [2.68, 0.043, 7.574], [1.785, 3.06, 7.873], [7.221, 2.867, 6.258], [4.92, 8.864, 13.285], [8.885, 8.591, 11.357], [1.906, 1.447, 7.806], [6.294, 10.31, 11.68], [5.28, 10.461, 12.914], [5.672, 4.278, 8.961], [0.681, 9.641, 12.217], [6.524, 7.587, 11.59], [3.459, 10.0, 8.92], [6.486, 4.761, 14.722], [0.466, 3.497, 6.948], [2.461, 7.602, 8.9], [1.752, 8.492, 16.253], [6.526, 1.433, 5.856], [5.012, 7.642, 12.171], [8.234, 2.994, 7.61], [7.001, 0.518, 10.42], [9.153, 5.465, 6.88], [8.03, 7.446, 12.13], [0.063, 0.362, 13.275], [6.089, 9.77, 7.09], [6.103, 1.91, 10.316], [5.532, 3.436, 10.375], [8.081, 5.749, 9.198], [10.474, 8.704, 11.083], [2.327, 7.509, 12.962], [5.876, 3.805, 6.471], [1.412, 0.438, 14.135], [3.789, 0.44, 12.597], [8.523, 5.917, 11.764], [2.337, 3.876, 10.78], [10.291, 7.312, 8.193], [7.688, 7.738, 7.668], [4.943, 3.433, 7.781], [1.783, 3.299, 12.21], [8.811, 6.591, 8.001], [9.366, 3.856, 6.728], [3.839, 0.305, 6.426], [3.956, 8.24, 11.035], [5.399, 0.698, 6.823], [3.917, 3.393, 10.646], [0.769, 5.451, 13.145], [8.262, 7.404, 13.733], [4.671, 6.287, 12.918], [1.554, 6.414, 12.088], [8.997, 2.31, 11.659], [5.242, 8.067, 8.88], [9.124, 3.63, 10.649], [2.692, 4.221, 14.622], [3.756, 8.474, 9.452], [8.5, 3.417, 5.338], [6.584, 8.789, 8.258], [6.614, 4.376, 11.155], [0.473, 7.187, 11.179], [1.533, 9.385, 7.277], [3.312, 3.668, 7.571], [7.314, 9.8, 9.307], [8.463, 1.076, 10.752], [0.505, 9.265, 9.67], [5.182, 1.82, 8.013], [1.39, 4.002, 13.675], [10.316, 1.627, 12.303], [6.5, 0.757, 15.666], [1.046, 8.33, 8.456], [9.31, 10.245, 14.019], [8.391, 10.272, 22.802], [4.893, 1.208, 24.329], [6.66, 2.019, 18.619], [1.37, 0.881, 18.315], [3.386, 2.165, 18.303], [4.67, 6.104, 19.106], [8.395, 10.079, 20.719], [5.04, 10.069, 20.697], [10.123, 3.494, 20.172], [10.138, 6.14, 22.52], [1.386, 5.021, 22.806], [3.141, 0.884, 22.517], [3.139, 6.131, 22.511], [2.813, 7.009, 19.45], [10.141, 0.889, 22.509], [1.302, 2.227, 20.048], [1.367, 5.921, 18.513], [6.641, 7.607, 23.902], [1.389, 1.206, 24.33], [2.191, 7.092, 16.926], [2.588, 9.524, 13.383], [1.386, 3.648, 24.28], [5.356, 10.722, 16.727], [9.969, 4.756, 18.518], [4.886, 3.65, 24.284], [8.396, 6.209, 18.871], [3.138, 3.606, 22.324], [2.966, 8.748, 15.169], [6.61, 3.387, 20.174], [8.388, 6.46, 24.336], [7.479, 9.924, 15.874], [1.28, 4.796, 20.558], [2.991, 10.578, 19.27], [8.406, 2.305, 20.529], [10.139, 8.863, 22.323], [6.64, 8.861, 22.319], [6.514, 8.597, 20.258], [10.14, 7.61, 23.908], [4.89, 6.458, 24.325], [4.939, 7.41, 20.675], [10.141, 3.613, 22.322], [8.377, 4.872, 20.568], [3.141, 7.605, 23.898], [3.14, 8.857, 22.315], [10.142, 2.356, 23.904], [6.642, 0.888, 22.512], [6.641, 2.354, 23.907], [3.107, 3.229, 20.179], [1.305, 4.734, 16.839], [8.391, 1.206, 24.33], [1.39, 10.271, 22.801], [3.14, 2.354, 23.908], [10.04, 8.816, 20.192], [4.91, 4.755, 20.582], [8.39, 8.902, 24.275], [3.31, 8.816, 20.204], [4.889, 8.899, 24.273], [8.392, 3.648, 24.277], [4.89, 5.017, 22.805], [6.641, 6.136, 22.514], [8.39, 5.023, 22.807], [4.822, 2.785, 16.109], [8.126, 2.875, 12.89], [3.105, 4.603, 18.671], [1.392, 8.9, 24.274], [4.891, 10.271, 22.801], [4.867, 2.229, 20.372], [8.368, 0.898, 19.111], [1.392, 6.459, 24.331], [1.367, 9.405, 20.702], [6.635, 3.609, 22.326], [10.372, 7.234, 18.949], [4.906, 0.663, 18.774], [5.957, 0.72, 14.139], [4.595, 5.283, 16.837], [6.476, 7.112, 18.646], [8.384, 4.649, 14.037], [6.268, 8.64, 17.122], [10.076, 10.27, 18.792], [8.553, 4.447, 16.184], [8.247, 7.669, 16.945], [1.611, 9.772, 17.177], [6.414, 3.852, 16.559], [9.809, 2.228, 18.309], [6.742, 4.659, 18.521], [5.52, 7.569, 15.64], [6.934, 9.953, 18.715], [3.99, 6.409, 15.014], [1.415, 2.152, 16.71], [10.298, 3.478, 16.717], [0.359, 8.241, 15.426], [3.108, 3.489, 16.736], [8.308, 7.56, 20.328], [8.947, 8.605, 15.255], [7.366, 2.074, 15.981], [4.69, 8.844, 18.485]]}, "run_times": ["melt and quench of 2 cells with the learned potential PET-MAD, 64 runs (168 atoms): 2,177 to 7,781 s each on 4 vCPUs (AMD EPYC, Intel Xeon).", "r²SCAN relaxation, 128 runs (168 atoms): 385 to 3,536 s each on 16 vCPUs (AMD EPYC, Intel Xeon).", "HSE06 single point, 4 runs (168 atoms): 550 to 2,776 s each on 16 vCPUs (AMD EPYC, Intel Xeon)."]}